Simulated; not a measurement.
{"material": "amorphous SiO₂/largely crystalline HfO₂ with an oxide layer of 50% Dy and 50% Gd, at 3.6×10¹⁴ cations/cm²", "family": "thinner and thicker dipole layers between amorphous silica and largely crystalline hafnia", "design": {"dopant": "Dy", "codopant": "Gd", "share": 50, "cations": 4}, "added_cations_1e14_per_cm2": {"Dy": 1.81, "Gd": 1.81}, "method": "Learned potentials made this structure. NEP89 quenched the two films, and PET-MAD relaxed them, and then, with every mass set to 25 u, melted the middle of the stack at 5000 K, held it at 3200 K for 4.5 ps, cooled it to 1400 K in 9 ps and then to 100 K, and relaxed it. r²SCAN in VASP at 420 eV (PAW, Γ point, dipole correction) then relaxed it for up to 12 steps, towards 0.12 eV/Å. Atoms tagged 0 stayed where the potentials put them, and those tagged 2 moved as one body. A threshold shift is the vacuum step of a blank, which is the same stack with a layer of HfO₂, less this stack's. The learned potential is poor for open 4f shells, so it melted Y in place of Dy, and only the DFT relaxation tells the two apart. There Dy is trivalent, with its 4f electrons held in the core, so their levels are left out of the gap. The learned potential is poor for open 4f shells, so it melted Y in place of Gd, and only the DFT relaxation tells the two apart. There Gd is trivalent, with its 4f electrons held in the core, so their levels are left out of the gap. Our DFT code has no PAW file of Eu, Gd or Yb with 4f in the core, so VASP calculated these cells. The undoped ones are our DFT code's. The blank's layer has as many cations as this one. What HSE06 adds to the blank is taken from a blank with eight. No cell was tested for whether bonds still join the silica to the hafnia.", "check_against_measurements": "At this dose the method failed its check. With La, Al and Y, mean shifts from the blank were 0.165 V off, where predicting no shift gives 0.166, though the three came out in the measured order. From the stack with no layer, which wasn't the check's zero, they were 0.05 V off. The measured values were interpolated or scaled from other doses, and the other elements and quantities are unchecked at this one. Measured with Dy alone, in other stacks: about −0.25 V from a 1 nm cap, of which an unknown share reached the interface (Van Elshocht et al., Journal of Vacuum Science and Technology B 27, 209, 2009). Measured with Gd alone, in other stacks: about −0.35 V from a cap of unknown dose, though +0.11 V without the gate's silicon overlayer (Caraveo-Frescas et al., Applied Physics Letters, 2012).", "limits": "There is no silicon channel, gate metal or fixed charge, and the layer was put at the interface by hand. The potentials have no explicit long-range electrostatics. PET-MAD's energies favour large dipoles more than r²SCAN's do, so it probably exaggerates differences between layers. The slab's free faces can set its gap. The melt's height is fixed by an assumed volume for each oxide, which the added thickness mostly repeats.", "note": "This is one small glass. Its step scatters from glass to glass by 0.6 to 1.2 V, depending on the layer, so only the mean of many is a prediction. A state's shares are of its weight inside VASP's PAW spheres, and another division would give other shares.", "caution": "Some of these results are doubtful; see the notes after them.", "zero_of_the_shifts": "The blank only adds HfO₂ to HfO₂, which should shift nothing, yet its vacuum step lies 0.21 ± 0.05 V from that of the stack with no layer, for an unknown cause. So the zero of these shifts is unsure by about that much, and those from the blank were mostly more negative than the measured ones.", "threshold_shift_of_all_cells_V": {"mean": -0.305, "standard_error": 0.072, "cells": 127, "mean_from_the_stack_with_no_layer": -0.09}, "r2SCAN": {"vacuum_step_hafnia_less_silica_eV": -1.211, "slab_gap_eV": 4.453, "highest_filled_state_shares": {"Si": 0.0, "O": 0.88, "Hf": 0.05, "Gd": 0.06, "Dy": 0.0}, "lowest_empty_state_shares": {"Si": 0.0, "O": 0.15, "Hf": 0.85, "Gd": 0.0, "Dy": 0.0}, "threshold_shift_V": -0.367, "largest_force_left_eV_per_angstrom": 0.222, "dopants": {"Dy": {"effective_coordination_number": 4.84, "oxygen_bond_angstrom": 2.269, "share_of_its_oxygens_on_Si": 0.36, "share_of_its_oxygens_on_Hf": 0.73}, "Gd": {"effective_coordination_number": 5.04, "oxygen_bond_angstrom": 2.298, "share_of_its_oxygens_on_Si": 0.6, "share_of_its_oxygens_on_Hf": 0.5}}, "Si_O_Si_bridges": 44, "oxygens_on_one_Si": 9, "O_O_bonds": 0}, "structure_from_the_learned_potentials": {"cell_angstrom": [10.5, 10.5, 28.0], "elements": "Si O O O O Si O Si O O O O O O O O Si O O O O Si Si O Si Si Si Si O O O O O O O O O Si O O O Si Si O O O Si O Si Si Si Si O O Si O O O O O O O Si Si O O Si Si O Si O O O O O O O Hf O O O O O O Hf Hf Hf Hf Hf Hf Hf O O Hf Hf Hf Hf Hf Hf Hf Hf Hf Hf O O O O O Hf O O O Hf O O Hf O O O O O O O O O O O O O Hf O O Hf O O O O O Hf O O O O O O Gd O Dy O O Dy O Gd O", "tags": "0000011001100101111111111000100010000001101111100111010010010100111111102211121211121211122221211111122122122111212211122212221222112222111221121111111111", "positions_angstrom": [[9.438, 1.567, 7.468], [3.667, 6.087, 7.627], [10.252, 8.343, 5.847], [7.912, 2.169, 7.621], [0.241, 3.894, 8.749], [1.179, 7.302, 11.314], [0.485, 0.776, 16.783], [0.986, 3.529, 7.376], [6.335, 0.138, 7.382], [6.68, 5.946, 11.826], [4.259, 10.317, 10.729], [3.45, 8.221, 9.15], [4.907, 9.695, 5.49], [1.346, 1.813, 11.083], [9.073, 8.654, 8.347], [3.495, 5.96, 16.752], [0.915, 6.588, 14.42], [6.611, 0.755, 11.585], [1.364, 6.067, 10.221], [6.293, 7.53, 14.929], [2.489, 8.275, 11.521], [6.277, 7.112, 10.855], [7.437, 1.881, 12.423], [0.852, 6.772, 12.811], [0.024, 5.199, 9.744], [6.342, 1.71, 7.737], [2.511, 9.424, 8.56], [1.383, 8.343, 6.051], [0.771, 0.58, 13.435], [2.467, 2.821, 7.498], [5.47, 8.047, 7.431], [5.261, 2.635, 6.921], [8.46, 2.788, 11.587], [9.355, 0.16, 6.687], [1.267, 4.969, 6.701], [10.402, 2.577, 6.612], [9.43, 6.233, 9.087], [3.481, 10.419, 5.902], [10.253, 1.352, 8.862], [1.623, 10.218, 9.636], [5.453, 6.553, 9.557], [2.72, 5.62, 6.381], [4.53, 2.794, 13.16], [9.926, 4.763, 11.166], [5.74, 1.692, 9.287], [5.257, 8.137, 11.645], [1.353, 2.023, 12.701], [7.583, 8.795, 6.102], [6.082, 9.27, 6.567], [5.244, 1.121, 10.724], [3.929, 9.066, 11.781], [9.11, 7.72, 9.666], [2.229, 6.995, 5.617], [9.916, 0.135, 11.262], [9.071, 9.065, 6.758], [2.196, 9.582, 5.332], [0.211, 3.094, 13.053], [1.453, 8.596, 7.657], [3.56, 4.339, 5.714], [7.65, 7.879, 10.362], [3.37, 10.364, 7.542], [10.343, 8.055, 10.707], [4.518, 7.212, 8.44], [3.714, 2.834, 6.401], [6.347, 2.812, 13.189], [8.648, 4.52, 13.606], [9.759, 0.018, 12.892], [9.427, 3.863, 12.39], [4.369, 4.436, 13.314], [0.495, 0.75, 10.176], [4.604, 2.472, 14.834], [3.457, 1.497, 5.471], [0.305, 9.736, 20.642], [3.81, 1.962, 20.85], [2.156, 5.782, 18.843], [8.908, 0.622, 18.42], [3.483, 0.624, 16.615], [7.308, 0.49, 22.23], [3.586, 3.318, 16.96], [7.304, 9.736, 20.643], [5.442, 5.145, 15.65], [5.468, 3.333, 19.027], [2.081, 3.238, 19.052], [5.556, 6.897, 22.661], [7.089, 4.518, 18.484], [3.808, 0.488, 22.229], [5.477, 6.889, 16.654], [7.312, 9.776, 18.495], [1.976, 7.275, 17.391], [2.056, 8.327, 21.126], [9.057, 3.08, 21.146], [9.055, 4.454, 22.615], [2.058, 1.64, 22.666], [9.17, 7.384, 16.833], [5.557, 8.327, 21.126], [0.222, 9.99, 18.482], [2.033, 1.924, 17.422], [5.53, 1.867, 16.565], [3.897, 9.843, 18.426], [3.822, 4.652, 18.558], [3.553, 4.47, 15.196], [7.306, 5.746, 22.24], [3.806, 5.747, 22.24], [5.621, 0.539, 18.181], [9.056, 6.896, 22.661], [5.555, 9.701, 22.593], [9.034, 3.663, 18.85], [2.054, 4.454, 22.615], [5.558, 3.079, 21.147], [0.505, 3.323, 17.005], [5.453, 5.828, 18.496], [1.868, 7.743, 15.14], [0.306, 5.746, 22.239], [2.751, 2.372, 13.395], [3.805, 4.487, 20.661], [0.307, 0.49, 22.229], [6.867, 0.775, 15.708], [7.097, 3.148, 16.979], [0.38, 8.656, 17.029], [0.306, 4.488, 20.659], [5.556, 4.455, 22.614], [7.307, 4.488, 20.66], [2.128, 8.526, 18.964], [0.307, 1.965, 20.85], [9.059, 9.699, 22.594], [2.055, 6.896, 22.659], [2.081, 0.516, 18.825], [3.807, 7.21, 20.844], [0.306, 7.21, 20.842], [9.057, 8.326, 21.126], [7.608, 6.134, 17.267], [0.068, 6.224, 17.682], [2.058, 3.079, 21.146], [9.058, 1.639, 22.668], [7.306, 7.21, 20.843], [7.309, 1.964, 20.851], [1.736, 5.219, 14.79], [7.776, 8.925, 16.694], [0.453, 4.54, 18.595], [5.56, 1.639, 22.668], [2.058, 9.701, 22.594], [5.603, 8.61, 18.937], [9.041, 8.54, 18.96], [3.802, 9.735, 20.641], [4.492, 2.254, 11.603], [7.312, 9.45, 14.562], [9.307, 9.192, 13.638], [2.548, 9.796, 14.946], [3.835, 9.644, 13.304], [3.811, 8.48, 16.892], [9.111, 2.148, 16.888], [8.455, 0.983, 13.384], [6.637, 5.22, 13.748], [9.938, 6.753, 15.115]]}, "structure_after_r2SCAN": {"cell_angstrom": [10.5, 10.5, 28.0], "elements": "Si O O O O Si O Si O O O O O O O O Si O O O O Si Si O Si Si Si Si O O O O O O O O O Si O O O Si Si O O O Si O Si Si Si Si O O Si O O O O O O O Si Si O O Si Si O Si O O O O O O O Hf O O O O O O Hf Hf Hf Hf Hf Hf Hf O O Hf Hf Hf Hf Hf Hf Hf Hf Hf Hf O O O O O Hf O O O Hf O O Hf O O O O O O O O O O O O O Hf O O Hf O O O O O Hf O O O O O O Gd O Dy O O Dy O Gd O", "tags": "0000011001100101111111111000100010000001101111100111010010010100111111102211121211121211122221211111122122122111212211122212221222112222111221121111111111", "positions_angstrom": [[9.438, 1.567, 7.468], [3.667, 6.087, 7.627], [10.252, 8.343, 5.847], [7.912, 2.169, 7.621], [0.241, 3.894, 8.749], [1.252, 7.296, 11.133], [0.214, 0.545, 16.087], [0.986, 3.529, 7.376], [6.335, 0.138, 7.382], [6.754, 5.82, 11.758], [4.355, 10.17, 10.597], [3.45, 8.221, 9.15], [4.907, 9.695, 5.49], [1.321, 1.776, 11.04], [9.073, 8.654, 8.347], [3.229, 6.015, 16.301], [0.59, 6.523, 14.081], [6.599, 0.683, 11.608], [1.405, 6.058, 10.055], [5.767, 7.25, 14.498], [2.584, 8.202, 11.539], [6.376, 7.023, 10.832], [7.423, 1.924, 12.304], [0.74, 6.658, 12.5], [0.027, 5.191, 9.715], [6.342, 1.71, 7.737], [2.511, 9.424, 8.56], [1.383, 8.343, 6.051], [0.667, 0.476, 13.297], [2.467, 2.821, 7.498], [5.47, 8.047, 7.431], [5.261, 2.635, 6.921], [8.424, 2.751, 11.366], [9.355, 0.16, 6.687], [1.267, 4.969, 6.701], [10.402, 2.577, 6.612], [9.43, 6.233, 9.087], [3.481, 10.419, 5.902], [10.253, 1.352, 8.862], [1.624, 10.194, 9.653], [5.469, 6.565, 9.553], [2.72, 5.62, 6.381], [4.507, 2.767, 12.959], [9.945, 4.75, 11.141], [5.779, 1.678, 9.292], [5.418, 8.092, 11.671], [1.25, 1.98, 12.645], [7.583, 8.795, 6.102], [6.082, 9.27, 6.567], [5.258, 1.018, 10.667], [4.046, 8.975, 11.702], [9.158, 7.727, 9.646], [2.229, 6.995, 5.617], [9.799, 0.148, 11.186], [9.071, 9.065, 6.758], [2.196, 9.582, 5.332], [0.074, 2.992, 12.975], [1.453, 8.596, 7.657], [3.56, 4.339, 5.714], [7.722, 7.846, 10.384], [3.37, 10.364, 7.542], [10.466, 8.137, 10.551], [4.518, 7.212, 8.44], [3.714, 2.834, 6.401], [6.28, 2.879, 12.904], [8.524, 4.277, 13.545], [9.584, 0.014, 12.81], [9.345, 3.797, 12.275], [4.276, 4.4, 13.038], [0.461, 0.716, 10.157], [4.619, 2.311, 14.527], [3.457, 1.497, 5.471], [-0.091, 9.579, 19.975], [3.413, 1.805, 20.183], [1.74, 5.584, 18.212], [8.566, 0.47, 17.642], [3.212, 0.612, 16.181], [6.912, 0.333, 21.564], [3.079, 3.259, 16.374], [6.908, 9.578, 19.976], [5.135, 4.903, 15.576], [5.088, 3.115, 18.218], [1.655, 3.085, 18.423], [5.16, 6.739, 21.994], [6.77, 4.361, 17.815], [3.411, 0.331, 21.562], [5.17, 6.919, 16.419], [6.904, 9.743, 17.778], [1.539, 7.109, 16.864], [1.66, 8.17, 20.459], [8.661, 2.923, 20.479], [8.659, 4.297, 21.948], [1.662, 1.483, 21.999], [8.784, 7.314, 16.346], [5.161, 8.169, 20.459], [-0.183, 9.902, 17.855], [1.612, 1.813, 16.812], [5.22, 1.829, 16.348], [3.485, 9.771, 17.869], [3.468, 4.579, 17.947], [3.272, 4.467, 14.796], [6.91, 5.589, 21.574], [3.41, 5.59, 21.573], [5.192, 0.427, 17.909], [8.66, 6.738, 21.994], [5.159, 9.544, 21.926], [8.636, 3.602, 18.357], [1.658, 4.297, 21.948], [5.161, 2.921, 20.48], [0.01, 3.083, 16.394], [5.13, 5.68, 18.122], [1.527, 7.706, 14.735], [-0.09, 5.589, 21.572], [2.596, 2.477, 13.347], [3.408, 4.329, 19.994], [-0.089, 0.333, 21.562], [6.512, 0.44, 15.642], [6.943, 2.956, 16.364], [-0.033, 8.509, 16.503], [-0.091, 4.331, 19.993], [5.16, 4.298, 21.948], [6.911, 4.331, 19.993], [1.79, 8.378, 18.356], [-0.089, 1.808, 20.184], [8.663, 9.542, 21.927], [1.659, 6.739, 21.992], [1.65, 0.391, 18.221], [3.41, 7.053, 20.177], [-0.091, 7.052, 20.176], [8.661, 8.168, 20.459], [7.292, 5.968, 16.71], [-0.345, 6.086, 17.13], [1.662, 2.922, 20.479], [8.661, 1.481, 22.001], [6.91, 7.052, 20.176], [6.912, 1.807, 20.185], [1.391, 5.191, 14.59], [7.142, 8.558, 16.148], [0.004, 4.341, 17.938], [5.163, 1.482, 22.001], [1.661, 9.544, 21.928], [5.228, 8.388, 18.209], [8.613, 8.44, 18.308], [3.406, 9.578, 19.974], [4.352, 2.059, 11.506], [6.567, 9.255, 14.025], [8.811, 9.258, 13.392], [2.424, 9.67, 14.628], [4.074, 9.62, 13.207], [3.468, 8.512, 16.282], [8.753, 1.799, 15.842], [8.475, 1.207, 13.394], [6.534, 5.15, 13.767], [9.563, 6.711, 14.606]]}, "notes_on_the_results": {"known_limit": "Where our DFT code holds a lanthanide's 4f shell in the core, it uses pslibrary's PAW files with an added f projector. That projector was set by agreement with VASP, so a repeat in VASP isn't wholly independent. "}, "run_times": ["melt and quench of 2 cells with the learned potential PET-MAD, 64 runs (154 atoms): 1,922 to 4,210 s each on 4 vCPUs (AMD EPYC, Intel Xeon).", "r²SCAN relaxation in VASP, 128 runs (154 atoms): 624 to 10,352 s each on 16 vCPUs (AMD EPYC, Intel Xeon).", "HSE06 single point in VASP, 4 runs (154 atoms): 999 to 1,909 s each on 16 vCPUs (AMD EPYC, Intel Xeon)."]}